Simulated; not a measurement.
{"formula": "AlAs", "crystal": "AlAs", "space_group": "F-43m", "property": "how much a point defect lowers the lattice thermal conductivity", "of": {"defect": "C on Al's site", "site": "4a (0, 0, 0)", "charge": -1, "unpaired_electrons": 0, "guest's_distance_from_that_site_in_r²SCAN_Å": 0.0, "masses_amu": {"C": 12.0, "Al": 27.0}, "1e20_per_cm3_as_percent_of_the_atoms": 0.23}, "series": ["Defects on Al's site in AlAs, at a charge of −1, as scatterers of heat", "C on Al's site in AlAs, at each charge, as a scatterer of heat", "C on Al's site in different crystals, at a charge of −1, as a scatterer of heat"], "method": {"programs": "VASP 6.6.1 for the forces, phono3py 4.13 for three-phonon scattering and the Boltzmann equation, FourPhonon 1.3 for four-phonon scattering, and our own scripts for the sum over the three lowest branches, isotope scattering (by Tamura's formula), relaxations, force constants and T-matrix", "steps": ["The defect's spin and starting structure were taken from a separate search of ours in VASP, among several structures. By that search's energies in r²SCAN, set against HSE06's band edges, this is its stable charge for Fermi levels from 1.7 to 2.09 eV above the valence-band top, in a gap of 2.09 eV.", "It was relaxed in r²SCAN in supercells of 64 and 216 sites, and from r²SCAN's structure in HSE06 and in PBEsol in 64, each at that method's own lattice constants, in a uniform background charge. Since one k-point can distort a defect in the small supercell, r²SCAN relaxed it there with 4 symmetric ones, and the force that one alone then leaves was taken out of the other two methods' relaxations. Its distances and stretching constants are given for the large supercell in r²SCAN, and for the small one in the other two.", "In each of those, force constants were calculated for the guest and its first neighbours, and for any far-moved or spin-bearing atoms and their neighbours, by moves of ±0.02 Å, with symmetry used for equivalent atoms. In r²SCAN's small supercell that was done for the nearest 17 atoms, out to about the second neighbours, and every method takes the outer ones' part from there. HSE06 and PBEsol take the change from the small supercell to the large one from r²SCAN. Further out, to about 11 Å, the change in the force constants comes from the defect's strain and the pure crystal's third-order constants.", "Each phonon's rate of scattering is the T-matrix's, which holds to all orders for one defect in an endless crystal (after Mingo and others, 2010). It's averaged over the defect's orientations, multiplied by the concentration, and added to the phonon's other rates. A rate that is given for a frequency is a weighted mean over the phonons within about 12% of it, each scaled to it as the fourth power (or within about 20% and as the square, for the pure crystal's). So near a sharp resonance it can be far from the rate at that very frequency. Mass and bonds interfere, so their separate parts don't add up to the whole. A resonance here is a frequency at which one scattering channel's phase shift rises through an odd multiple of π/2, where that channel scatters as strongly as it can. It may be sharp or very broad, and is counted only if the shift goes on by at least 0.1π before it falls back. The shifts are found with the crystal's spectrum smoothed over about 0.2% of its highest frequency, so a resonance that needs a sharper feature of that spectrum, such as a flat band's edge, isn't counted. In 200 tests on coarser grids of frequencies and wavevectors, 96% gave the same result within 3%. In the others the lowest resonance moved by up to 60%, or was found on only one grid.", "The pure crystal was relaxed in each method, at 0 K and with no thermal expansion. HSE06's was relaxed in r²SCAN with the hybrid's change in the forces and stress added, as found in a supercell of 64 atoms.", "Its harmonic force constants come from moving each atom by ±0.02 Å, in r²SCAN in a supercell of 216 atoms. HSE06's and PBEsol's are those, plus the method's own difference from r²SCAN in 64 atoms. Each supercell has one k-point, away from Γ, and a cutoff of 420 eV. The dipoles' long-range part has VASP's Born charges in PBEsol, and the electronic permittivity in r²SCAN from our DFT code. It's multiplied by 0.99 in HSE06 and 0.89 in PBEsol, as fitted to their distant force constants.", "Its third- and fourth-order constants were fitted to the forces in small, randomly shaken supercells, in r²SCAN and in PBEsol. HSE06 has no fit of its own. It takes r²SCAN's, with the third order multiplied by 1.01, the ratio of the two methods' cubic forces in one shaken supercell.", "The conductivity is the lattice's alone, with three-phonon, four-phonon and natural isotope scattering, and is a mean over directions unless one is named. Relaxation times were summed over a mesh of 29,791 wavevectors, except in the three lowest branches, which our own script summed over 6,000 distinct ones that crowd towards Γ. There the three- and four-phonon rates are interpolated, with the three-phonon ones near Γ calculated on meshes two and four times as fine. For longer waves than were calculated, both are taken to fall as the square of the frequency. What the full solution of the Boltzmann equation adds to the relaxation times' result was taken from a mesh of 9,261 wavevectors, and the tunnelling between branches was added."], "known_error": "This method missed our pass mark against measurements at 300 K. For 11 impurities that give few free carriers, r²SCAN's added thermal resistivity is typically off by a factor of 1.6, either way, where the mark was 1.5. The worst three are off by 2.5 to 3, and the conductivity itself typically by 22%. Of 21 pairs of their samples that differ clearly, 15 are in the right order. A twelfth impurity gave no result. It's much worse for dopants that give free carriers. For five in Si, 3C-SiC and GaN, the measured added resistivity is typically four times r²SCAN's, and can be far more, probably because the carriers' own scattering is left out. So these values aren't those of a crystal with that many free carriers. The change in the force constants is cut off beyond the nearest atoms, in every method alike. Against r²SCAN's own forces for a frozen sound wave, on ten dopants, that put the bonds' part of the scattering off by about 10% in the middle of the acoustic band, and by a typical factor of 1.5 (2.7 at worst) at the lowest frequencies tested, either way. Against published calculations of 12 defects, r²SCAN's added resistivity is within 40% for nine. For three shallow dopants it's about two to four times smaller than theirs, which we haven't explained."}, "results": {"r²SCAN": {"mean_conductivity_at_300_K_without_free_carriers_W_per_m_K": {"pure": 99.9, "1e17 per cm³": 99.7, "1e18 per cm³": 97.5, "1e19 per cm³": 81.8, "1e20 per cm³": 40.5, "1e21 per cm³": 12.8}, "defects_per_cm3_that_lower_it_by": {"a tenth": 4.7e+18, "half": 6e+19}, "with_1e20_defects_per_cm3": {"fall_at_300_K_percent": 59, "added_thermal_resistivity_at_300_K_m_K_per_kW": 15, "conductivity_at_300_K_with_part_of_the_scattering_W_per_m_K": {"the change of mass alone": 91.0, "the change of the bonds alone": 40.6}, "other_conductivities_W_per_m_K": {"at 200 K": {"pure": 173, "with_defects": 54.2}, "at 400 K": {"pure": 68.4, "with_defects": 32.8}, "at 600 K": {"pure": 39.9, "with_defects": 23.7}, "with boundaries that limit free paths to 20 nm, at 300 K": {"pure": 9.52, "with_defects": 7.49}, "with boundaries that limit free paths to 100 nm, at 300 K": {"pure": 27.6, "with_defects": 16.2}, "with boundaries that limit free paths to 1000 nm, at 300 K": {"pure": 68.7, "with_defects": 28.3}}, "below_which_half_of_the_heat_is_carried_by_relaxation_times_at_300_K": {"frequency_THz": {"pure": 2.5}, "free_path_nm": {"pure": 350}}, "mean_scattering_rates_of_phonons_at_300_K_per_ns": {"0.5 THz": {"by_the_defects": 0.046, "by_their_mass_alone": 0.00062, "by_their_bonds_alone": 0.046, "in_the_pure_crystal": 1.0}, "1 THz": {"by_the_defects": 0.84, "by_their_mass_alone": 0.011, "by_their_bonds_alone": 0.84, "in_the_pure_crystal": 3.3}, "1.5 THz": {"by_the_defects": 5.2, "by_their_mass_alone": 0.062, "by_their_bonds_alone": 5.3, "in_the_pure_crystal": 4.8}, "2 THz": {"by_the_defects": 22, "by_their_mass_alone": 0.26, "by_their_bonds_alone": 23, "in_the_pure_crystal": 7.1}, "3 THz": {"by_the_defects": 35, "by_their_mass_alone": 2.6, "by_their_bonds_alone": 35, "in_the_pure_crystal": 18}, "4 THz": {"by_the_defects": 35, "by_their_mass_alone": 3.7, "by_their_bonds_alone": 35, "in_the_pure_crystal": 54}}}, "lowest_resonance": "none up to 4.5 THz, below which over 90% of the pure crystal's heat is carried", "the_guest's_neighbours": [{"to": "4 As", "distance_Å": 2.23, "stretching_constant_eV_per_Å2": 2.6}], "Al's_neighbours_in_the_pure_crystal": [{"to": "4 As", "distance_Å": 2.46, "stretching_constant_eV_per_Å2": 5.8}], "principal_stiffnesses_against_moving_that_atom_alone_eV_per_Å2": {"C": [8.1, 8.1, 8.1], "Al in the pure crystal": [10.1, 10.1, 10.1]}}, "HSE06": {"mean_conductivity_at_300_K_without_free_carriers_W_per_m_K": {"pure": 99.6, "1e17 per cm³": 99.3, "1e18 per cm³": 97.2, "1e19 per cm³": 81.9, "1e20 per cm³": 40.5, "1e21 per cm³": 12.6}, "defects_per_cm3_that_lower_it_by": {"a tenth": 4.9e+18, "half": 6.1e+19}, "with_1e20_defects_per_cm3": {"fall_at_300_K_percent": 59, "added_thermal_resistivity_at_300_K_m_K_per_kW": 15, "conductivity_at_300_K_with_part_of_the_scattering_W_per_m_K": {"the change of mass alone": 90.9, "the change of the bonds alone": 40.9}, "other_conductivities_W_per_m_K": {"at 200 K": {"pure": 173, "with_defects": 54.1}, "at 400 K": {"pure": 68.3, "with_defects": 32.9}, "at 600 K": {"pure": 40.2, "with_defects": 23.8}, "with boundaries that limit free paths to 20 nm, at 300 K": {"pure": 9.58, "with_defects": 7.53}, "with boundaries that limit free paths to 100 nm, at 300 K": {"pure": 27.6, "with_defects": 16.3}, "with boundaries that limit free paths to 1000 nm, at 300 K": {"pure": 68.2, "with_defects": 28.5}}, "below_which_half_of_the_heat_is_carried_by_relaxation_times_at_300_K": {"frequency_THz": {"pure": 2.5}, "free_path_nm": {"pure": 360}}, "mean_scattering_rates_of_phonons_at_300_K_per_ns": {"0.5 THz": {"by_the_defects": 0.047, "by_their_mass_alone": 0.00062, "by_their_bonds_alone": 0.047, "in_the_pure_crystal": 1.1}, "1 THz": {"by_the_defects": 0.86, "by_their_mass_alone": 0.011, "by_their_bonds_alone": 0.86, "in_the_pure_crystal": 3.3}, "1.5 THz": {"by_the_defects": 5.4, "by_their_mass_alone": 0.063, "by_their_bonds_alone": 5.5, "in_the_pure_crystal": 4.5}, "2 THz": {"by_the_defects": 23, "by_their_mass_alone": 0.27, "by_their_bonds_alone": 24, "in_the_pure_crystal": 7.2}, "3 THz": {"by_the_defects": 35, "by_their_mass_alone": 2.8, "by_their_bonds_alone": 34, "in_the_pure_crystal": 19}, "4 THz": {"by_the_defects": 31, "by_their_mass_alone": 3.9, "by_their_bonds_alone": 30, "in_the_pure_crystal": 46}}}, "lowest_resonance": "none up to 4.5 THz, below which over 90% of the pure crystal's heat is carried", "the_guest's_neighbours": [{"to": "4 As", "distance_Å": 2.21, "stretching_constant_eV_per_Å2": 2.9}], "Al's_neighbours_in_the_pure_crystal": [{"to": "4 As", "distance_Å": 2.46, "stretching_constant_eV_per_Å2": 5.9}], "principal_stiffnesses_against_moving_that_atom_alone_eV_per_Å2": {"C": [8.9, 8.9, 8.9], "Al in the pure crystal": [10.2, 10.2, 10.2]}}, "PBEsol": {"mean_conductivity_at_300_K_without_free_carriers_W_per_m_K": {"pure": 70.6, "1e17 per cm³": 70.6, "1e18 per cm³": 69.8, "1e19 per cm³": 63.6, "1e20 per cm³": 38.2, "1e21 per cm³": 12.9}, "defects_per_cm3_that_lower_it_by": {"a tenth": 1e+19, "half": 1.2e+20}, "with_1e20_defects_per_cm3": {"fall_at_300_K_percent": 46, "added_thermal_resistivity_at_300_K_m_K_per_kW": 12, "conductivity_at_300_K_with_part_of_the_scattering_W_per_m_K": {"the change of mass alone": 66.8, "the change of the bonds alone": 38.6}, "other_conductivities_W_per_m_K": {"at 200 K": {"pure": 122, "with_defects": 52.6}, "at 400 K": {"pure": 48.3, "with_defects": 29.9}, "at 600 K": {"pure": 28.2, "with_defects": 20.5}, "with boundaries that limit free paths to 20 nm, at 300 K": {"pure": 8.2, "with_defects": 6.79}, "with boundaries that limit free paths to 100 nm, at 300 K": {"pure": 21.5, "with_defects": 14.7}, "with boundaries that limit free paths to 1000 nm, at 300 K": {"pure": 47.8, "with_defects": 26.5}}, "below_which_half_of_the_heat_is_carried_by_relaxation_times_at_300_K": {"frequency_THz": {"pure": 2.1}, "free_path_nm": {"pure": 310}}, "mean_scattering_rates_of_phonons_at_300_K_per_ns": {"0.5 THz": {"by_the_defects": 0.045, "by_their_mass_alone": 0.00079, "by_their_bonds_alone": 0.044, "in_the_pure_crystal": 1.4}, "1 THz": {"by_the_defects": 0.82, "by_their_mass_alone": 0.014, "by_their_bonds_alone": 0.82, "in_the_pure_crystal": 3.4}, "1.5 THz": {"by_the_defects": 5.3, "by_their_mass_alone": 0.088, "by_their_bonds_alone": 5.4, "in_the_pure_crystal": 5.1}, "2 THz": {"by_the_defects": 27, "by_their_mass_alone": 0.47, "by_their_bonds_alone": 27, "in_the_pure_crystal": 14}, "3 THz": {"by_the_defects": 35, "by_their_mass_alone": 3.9, "by_their_bonds_alone": 31, "in_the_pure_crystal": 35}, "4 THz": {"by_the_defects": 25, "by_their_mass_alone": 4.8, "by_their_bonds_alone": 25, "in_the_pure_crystal": 43}}}, "lowest_resonance": "none up to 4.4 THz, below which over 90% of the pure crystal's heat is carried", "the_guest's_neighbours": [{"to": "4 As", "distance_Å": 2.18, "stretching_constant_eV_per_Å2": 3.2}], "Al's_neighbours_in_the_pure_crystal": [{"to": "4 As", "distance_Å": 2.46, "stretching_constant_eV_per_Å2": 5.8}], "principal_stiffnesses_against_moving_that_atom_alone_eV_per_Å2": {"C": [8.7, 8.7, 8.7], "Al in the pure crystal": [9.6, 9.6, 9.6]}}}, "agreement": "At 300 K, 1e20 of these defects per cm³ lower the mean conductivity by 59% in r²SCAN, 59% in HSE06 and 46% in PBEsol. So the methods roughly agree on the added resistivity, whose largest value is 1.22 times the smallest. Beside that of the Al that it replaces, the guest's mean stiffness is 20% lower in r²SCAN, 13% lower in HSE06 and 9% lower in PBEsol. In every method the change of the bonds alone scatters more than that of mass. None of them has a resonance in the range that was searched.", "structure": {"host": {"cell_in_Å": {"r²SCAN": {"a": 5.677}, "HSE06": {"a": 5.676}, "PBEsol": {"a": 5.682}}, "sites_in_r²SCAN": [["Al", "4a", 0.0, 0.0, 0.0], ["As", "4c", 0.25, 0.25, 0.25]], "starting_structure": "a measured one from the Crystallography Open Database"}, "the_guest's_place_in_r²SCAN_as_fractions_of_the_cell": [0.0, 0.0, 0.0], "nearby_atoms_in_r²SCAN_in_Å_from_the_guest_with_x_along_a_and_y_in_the_plane_of_a_and_b": [["C", 0.0, 0.0, 0.0], ["As", 1.29, 1.29, 1.29], ["As", -1.29, -1.29, 1.29], ["As", -1.29, 1.29, -1.29], ["As", 1.29, -1.29, -1.29], ["Al", 2.77, 2.77, 0.01], ["Al", -2.77, -2.77, 0.01], ["Al", -2.77, 0.01, -2.77], ["Al", -0.01, 2.77, -2.77], ["Al", 2.77, 0.01, 2.77], ["Al", -0.01, -2.77, 2.77], ["Al", 2.77, -2.77, -0.01], ["Al", 0.01, -2.77, -2.77], ["Al", 2.77, -0.01, -2.77], ["Al", -2.77, 2.77, -0.01], ["Al", -2.77, -0.01, 2.77], ["Al", 0.01, 2.77, 2.77]]}, "notes": {"on all the methods": ["These values are for this defect alone, spread at random, with no clusters or precipitates. The higher concentrations may be far more than the crystal can dissolve.", "A charged defect comes with free carriers or with other defects that balance its charge, and their own scattering is left out, as is any heat that carriers conduct. For a shallow dopant, the free carriers can scatter more than the dopant does.", "The charge's pull on the ions is included only within the supercell. In 16 tests in r²SCAN, carrying it on to 11 Å by Coulomb's law typically raised the added resistivity by about 10% (from −4 to +21%), so it's probably a little low here, unless other charges screen that pull. The rates at the lowest frequencies typically rose by half, and at most nearly threefold, while some others fell. In 56 more tests it moved the lowest resonance by over 10% in about a tenth, and at most by a factor of two.", "Spin–orbit coupling is left out.", "In r²SCAN, the added resistivity at 1e20 per cm³ changes by 0.94% without the finest mesh of wavevectors, by relaxation times, and by 3.1% if the second neighbours' own force constants come from the strain alone.", "In the small supercell, one k-point leaves a force of up to 0.30 eV/Å in r²SCAN on the structure that was relaxed with several. So the defect feels its periodic images strongly there, and the other methods' differences from r²SCAN are less sure.", "The pure crystal's own force constants and scattering rates were calculated once beforehand, in 100 core-hours, which the runs below leave out.", "VASP prints its BRMIX warning once in a charged cell's first, rough run, since that starts from neutral atoms' density. That one is harmless."], "on r²SCAN": ["Left free, it lost some of the symmetry of r²SCAN's structure in the small supercell, but gained only 2 meV by that. The single k-point lacks that symmetry too and is the likely cause, so it was relaxed again with the symmetry held, and that is the structure used."], "on HSE06": ["Force constants that should be equal differ from their mean by up to 0.33 eV/Å², or 3.1% of a host atom's stiffness, so they are rough."], "on PBEsol": ["Left free, it lost some of the symmetry of r²SCAN's structure in the small supercell, but gained only 2 meV by that. The single k-point lacks that symmetry too and is the likely cause, so it was relaxed again with the symmetry held, and that is the structure used."]}, "run_times": ["r²SCAN relaxation in VASP, 3 runs (64 to 216 atoms): 699 to 994 s each on 32 vCPUs (AMD EPYC).", "r²SCAN relaxation in VASP (64 atoms): 93 s on 16 vCPUs (AMD EPYC).", "r²SCAN force constants in VASP (64 atoms): 641 s on 16 vCPUs (Intel Xeon).", "the change in the force constants, and the supercell's stability, 4 runs: 2 s each on 4 vCPUs (AMD EPYC).", "r²SCAN force constants in VASP, 2 runs (216 atoms): 1,131 to 1,479 s each on 32 vCPUs (AMD EPYC).", "the change in the force constants, matched between the supercells, 3 runs: 1 to 2 s each on 4 vCPUs (Intel Xeon).", "the T-matrix, and the Boltzmann equation in phono3py, 3 runs: 327 to 419 s each on 16 vCPUs (AMD EPYC).", "the scattering's phase shifts, for any resonances, 3 runs: 59 to 87 s each on 16 vCPUs (AMD EPYC, Intel Xeon).", "HSE06 relaxation in VASP (64 atoms): 473 s on 16 vCPUs (AMD EPYC).", "HSE06 force constants in VASP (64 atoms): 1,515 s on 16 vCPUs (AMD EPYC).", "PBEsol relaxation in VASP, 2 runs (64 atoms): 119 to 132 s each on 16 vCPUs (AMD EPYC).", "PBEsol force constants in VASP (64 atoms): 198 s on 16 vCPUs (Intel Xeon)."]}